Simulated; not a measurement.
{"formula": "Cs2SnO12H6", "space_group": "P-3", "property": "band gap", "method": {"name": "HSE06, without phonons or spin–orbit coupling, but for the values that name the coupling", "program": "dft"}, "notes": ["HSE06's band edges were sought on its k-mesh, at points where the ground state's bands lie at or near their edges, and where its own levels pointed to a narrower gap. So a place that symmetry doesn't fix is usually taken from those bands, and is only rough.", "The change that spin–orbit coupling makes to the gap is from HSE06 made self-consistent with it.", "Coordinates of k are in the reciprocal axes of the conventional cell."], "structure": {"cell": {"a": 7.494, "c": 5.057}, "sites": [["Cs", "2d", "1/3", "2/3", 0.1147], ["Sn", "1a", 0, 0, 0], ["O", "6g", 0.0708, 0.26, 0.7722], ["O", "6g", 0.0775, 0.7158, 0.682], ["H", "6g", 0.0308, 0.7312, 0.5019]], "relaxed_in": "r²SCAN+rVV10", "starting_structure": "a measured one from the Crystallography Open Database"}, "values": {"band_gap_eV": 4.89, "gap_type": "indirect, but nearly direct", "valence_top_at": "L", "conduction_bottom_at": "near k = (0.64, −0.34, 0.46)", "least_direct_gap_eV": 4.91, "least_direct_gap_at": "near k = (0.64, −0.29, 0.47)", "band_gap_with_spin_orbit_eV": 4.9, "least_direct_gap_with_spin_orbit_eV": 4.91}, "ground_state": {"method": "r²SCAN+rVV10", "program": "dft", "energy_above_hull_meV_per_atom": 221, "band_gap_eV": 3.48, "band_gap_with_spin_orbit_eV": 3.48, "magnetic_order": "none"}, "notes_on_the_results": {"notes": ["At their nearest, the two edges' k-points lie 0.26 Å⁻¹ apart."], "on_the_method": {"known_error": "In our tests on crystals other than halides to which it gave 4 to 6 eV, HSE06 missed 14 measured band gaps by 0.4 eV on average, nearly always too narrow, and 28 edges of absorption by as much, either way."}}, "run_times": {"this_property": ["HSE06 single point with band energies, 2 runs (21 atoms): 14 s (18 k-points, bands at 3 k-points) and 18 s (24 k-points, bands at 2 k-points) on 16 vCPUs (AMD EPYC).", "HSE06+SOC single point with band energies (21 atoms, 18 k-points, bands at 3 k-points): 1.9 min on 16 vCPUs (AMD EPYC).", "Together these used 39 vCPU-minutes."]}}